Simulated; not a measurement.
{"formula": "La3GaO6", "space_group": "Cmc2_1", "property": "Seebeck coefficient against doping and temperature", "of": {"carriers": "electrons"}, "method": {"name": "Boltzmann equation at a constant relaxation time, on HSE06's bands with spin–orbit coupling, as our own script fitted them to its levels and r²SCAN's", "program": "The DFT code and BoltzTraP2 26.3.1"}, "notes": ["BoltzTraP2 interpolated the bands from 112 k-points that symmetry leaves distinct, and misses further points near the edges by about 2 meV.", "Each mass is that of one parabolic band with as many electrons and the same conductivity or Seebeck coefficient.", "The values without an axis are for grains of all orientations side by side.", "While one sign of carrier conducts, the coefficient depends on how the relaxation time changes with energy, and not on its length. The second set of values has scattering in proportion to the density of states, which in doped crystals missed measurements by more, nearly always falling short, and sometimes had the wrong sign.", "The highest power factor is sought among the dopings of 10¹⁷ to 10²¹ per cm³ that give the coefficient the carriers' own sign, and leave the Fermi level within 0.5 eV of the gap.", "Doping only moves the Fermi level in the static crystal's bands, which is crude at 10²¹ per cm³. Phonon drag and polarons are left out, and whether the crystal can be so doped or so heated isn't calculated.", "The remaining notes are on the crystal's structure and ground state.", "The gap in r²SCAN is typically 20 to 30% too narrow, by our tests."], "caution": "Some of these results are doubtful; see the notes after them.", "values": {"net_doping_per_cm3": [1e+18, 1e+19, 1e+20, 1e+21], "seebeck_coefficient_microvolt_per_K": {"300 K": [-416, -225, -76, -21], "600 K": [-508, -312, -135, -41], "900 K": [-567, -370, -185, -62]}, "seebeck_coefficient_with_scattering_by_density_of_states_microvolt_per_K": {"300 K": [-362, -176, -41, 48], "600 K": [-450, -254, -79, 56], "900 K": [-502, -305, -117, 39]}, "seebeck_coefficient_by_axis_microvolt_per_K": {"a": {"300 K": [-418, -228, -80, -34], "600 K": [-516, -320, -146, -54], "900 K": [-580, -383, -200, -69]}, "b": {"300 K": [-417, -226, -76, 0], "600 K": [-507, -311, -133, -13], "900 K": [-562, -364, -177, -34]}, "c": {"300 K": [-412, -221, -69, -12], "600 K": [-497, -301, -121, -45], "900 K": [-554, -357, -172, -81]}}, "conductivity_over_relaxation_time_1e18_per_ohm_m_s": {"300 K": [0.049, 0.48, 4.3, 17], "600 K": [0.044, 0.43, 3.9, 16], "900 K": [0.035, 0.35, 3.1, 14]}, "conductivity_over_relaxation_time_by_axis_1e18_per_ohm_m_s": {"a": {"300 K": [0.055, 0.54, 5.1, 29], "600 K": [0.051, 0.5, 4.7, 26], "900 K": [0.043, 0.43, 4.0, 22]}, "b": {"300 K": [0.048, 0.48, 4.3, 15], "600 K": [0.043, 0.43, 3.8, 14], "900 K": [0.035, 0.34, 3.0, 12]}, "c": {"300 K": [0.043, 0.42, 3.6, 8.4], "600 K": [0.037, 0.36, 3.0, 9.1], "900 K": [0.028, 0.27, 2.3, 9.2]}}, "fermi_level_above_the_conduction_band_bottom_eV": {"300 K": [-0.06, 0.01, 0.13, 0.41], "600 K": [-0.18, -0.06, 0.1, 0.38], "900 K": [-0.33, -0.15, 0.06, 0.34]}, "conductivity_mass_in_electron_masses": {"300 K": [0.58, 0.59, 0.65, 1.6], "600 K": [0.65, 0.65, 0.73, 1.7], "900 K": [0.8, 0.81, 0.91, 2.0]}, "seebeck_mass_in_electron_masses": {"300 K": [0.55, 0.55, 0.56, 0.69], "600 K": [0.56, 0.56, 0.57, 0.68], "900 K": [0.59, 0.59, 0.61, 0.7]}, "highest_power_factor_over_relaxation_time_1e10_W_per_m_K2_s": {"300 K": 2.9, "600 K": 7.1, "900 K": 11}, "doping_at_that_power_factor_per_cm3": {"300 K": 3e+19, "600 K": 8e+19, "900 K": 1e+20}, "seebeck_coefficient_at_that_power_factor_microvolt_per_K": {"300 K": -136, "600 K": -153, "900 K": -164}, "gap_of_these_bands_eV": 5.47}, "structure": {"cell": {"a": 9.404, "b": 11.829, "c": 5.684}, "sites": [["La", "4a", 0, 0.1053, 0], ["La", "8b", 0.1937, 0.3929, 0.0375], ["Ga", "4a", 0, 0.3085, 0.5752], ["O", "4a", 0, 0.286, 0.2537], ["O", "4a", 0, 0.4547, 0.6992], ["O", "8b", 0.1516, 0.2402, 0.7365], ["O", "8b", 0.159, 0.0114, 0.2719]], "relaxed_in": "r²SCAN", "starting_structure": "a calculated one from the Materials Project"}, "ground_state": {"method": "r²SCAN", "program": "dft", "energy_above_hull_meV_per_atom": 0, "magnetic_order": "none"}, "notes_on_the_results": {"notes": ["The bands are r²SCAN's, corrected by a fit to HSE06's own levels at 38 k-points. Near the edges the fit misses a point that is left out of it by about 5 meV, on average.", "The bands have a gap of 5.47 eV, against a gap of 4.44 eV in r²SCAN with spin–orbit coupling. HSE06 places f bands only roughly, so these results would be unreliable if the narrow f bands of La lay near a band edge, which this calculation doesn't tell.", "Within 0.3 eV of their bottom, the conduction bands have minima at Γ (one valley)."], "on_the_method": {"known_error": "In our only tests with gaps over 1 eV in r²SCAN, on three oxides and TiCoSb, whose gaps reach 2.2 eV, it fell short of all 14 measured coefficients, typically by a third."}}, "run_times": {"this_property": ["r²SCAN+SOC single point with band energies, 6 runs (20 atoms, 32 k-points): from 25 s (bands at 8 k-points) to 73 s (bands at 43 k-points) on 16 vCPUs (AMD EPYC), summing to 4.7 min.", "Gaussian-process model of a hybrid's correction to the bands, 3 runs: 2 to 4 s each on 4 vCPUs (Intel Xeon), summing to 8 s.", "HSE06+SOC single point with band energies, 5 runs (20 atoms, 3×3×3 k-mesh, bands at 6 k-points, light settings): 3.1 to 3.8 min each on 32 vCPUs (AMD EPYC), summing to 17 min.", "BoltzTraP2, band interpolation and Boltzmann transport (20 atoms, 46 bands, 112 irreducible k-points): 12 s on 4 vCPUs (Intel Xeon).", "BoltzTraP2, band interpolation and search for valleys (20 atoms, 46 bands, 112 irreducible k-points): 3 s on 4 vCPUs (Intel Xeon).", "Together these used 10 vCPU-hours."]}}